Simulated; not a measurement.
{"series": "Ions by the loss of H from GeHₙ(vinyl), in the gas", "what_changes": "the number of H ligands, n", "about": "These values are gathered from the members' own records, and the series may have further members that aren't given here. A pair of members is compared in the methods that have both. The methods disagree on it if two put it in opposite orders, each by more than any stated margin, and it's otherwise too close to tell if one is within that margin. Signs are counted likewise. A percentage is null where the mean size is within the margin. Agreement between methods doesn't show that they're right.", "quantities": [{"quantity": "the threshold at 0 K of dissociative attachment, with the electron on what is lost, in eV", "methods_and_checks": ["A threshold is the least energy that an electron has to bring for the parts at rest, with no barrier or resonance calculated, and a negative one means that the step gives out energy. Single points in PySCF, in a triple-zeta basis with diffuse functions (quadruple zeta for CCSD(T)), on ωB97X-D3(BJ) structures, with a shared spin–orbit shift and, unless the value is vertical, zero-point energy. A member may never have been made. Each ion has the lowest form that any start reached. Other isomers weren't searched for, and may lie lower. Thresholds of attachment aren't checked against measurements."], "members": [{"member": "e⁻ + GeH(vinyl) → Ge(vinyl) + H⁻", "ωB97M-V": 2.17, "PBE0-D3(BJ)": 2.24, "r²SCAN-D4": 2.17, "B2GP-PLYP-D3(BJ)": 2.37, "CCSD(T)": 2.24}, {"member": "e⁻ + GeH2(vinyl) → GeH(vinyl) + H⁻", "ωB97M-V": 1.48, "PBE0-D3(BJ)": 1.75, "r²SCAN-D4": 1.81, "B2GP-PLYP-D3(BJ)": 1.74, "CCSD(T)": 1.61}, {"member": "e⁻ + GeH3(vinyl) → GeH2(vinyl) + H⁻", "ωB97M-V": 2.73, "PBE0-D3(BJ)": 2.78, "r²SCAN-D4": 2.68, "B2GP-PLYP-D3(BJ)": 2.95, "CCSD(T)": 2.82}], "agreement": {"margin": 0.05, "all methods": {"on_each_member's_sign": {"agree": 3, "disagree": 0}, "on_each_pair's_order": {"agree": 3, "disagree": 0}}, "PBE0-D3(BJ) against ωB97M-V": {"on_each_member's_sign": {"agree": 3, "disagree": 0}, "on_each_pair's_order": {"agree": 3, "disagree": 0}, "mean_difference": 0.13, "mean_absolute_difference_as_percent_of_the_mean_size": 6.1, "mean_absolute_difference_in_changes_between_members_as_percent_of_their_mean_size": 17.6}, "r²SCAN-D4 against ωB97M-V": {"on_each_member's_sign": {"agree": 3, "disagree": 0}, "on_each_pair's_order": {"agree": 3, "disagree": 0}, "mean_difference": 0.0933, "mean_absolute_difference_as_percent_of_the_mean_size": 6.0, "mean_absolute_difference_in_changes_between_members_as_percent_of_their_mean_size": 30.4}, "B2GP-PLYP-D3(BJ) against ωB97M-V": {"on_each_member's_sign": {"agree": 3, "disagree": 0}, "on_each_pair's_order": {"agree": 3, "disagree": 0}, "mean_difference": 0.227, "mean_absolute_difference_as_percent_of_the_mean_size": 10.7, "mean_absolute_difference_in_changes_between_members_as_percent_of_their_mean_size": 4.8}, "CCSD(T) against ωB97M-V": {"on_each_member's_sign": {"agree": 3, "disagree": 0}, "on_each_pair's_order": {"agree": 3, "disagree": 0}, "mean_difference": 0.0967, "mean_absolute_difference_as_percent_of_the_mean_size": 4.5, "mean_absolute_difference_in_changes_between_members_as_percent_of_their_mean_size": 4.8}}}, {"quantity": "the threshold at 0 K of dissociative ionisation, in eV", "methods_and_checks": ["A threshold is the least energy that an electron has to bring for the parts at rest, with no barrier or resonance calculated, and a negative one means that the step gives out energy. Single points in PySCF, in a triple-zeta basis with diffuse functions (quadruple zeta for CCSD(T)), on ωB97X-D3(BJ) structures, with a shared spin–orbit shift and, unless the value is vertical, zero-point energy. A member may never have been made. Each ion has the lowest form that any start reached. Other isomers weren't searched for, and may lie lower. The check that follows covers only the members that are marked as within it. On 16 measured thresholds of dissociative ionisation (of halomethanes, three hydrides and three carbonyls), ωB97M-V is off by a mean of 0.25 eV (2.1%), which passes the limit of 3% that was set beforehand, as do its trends."], "members": [{"member": "e⁻ + GeH(vinyl) → Ge(vinyl)⁺ + H + 2 e⁻", "ωB97M-V": 9.68, "PBE0-D3(BJ)": 9.68, "r²SCAN-D4": 9.8, "B2GP-PLYP-D3(BJ)": 9.67, "CCSD(T)": 9.82}, {"member": "e⁻ + GeH2(vinyl) → GeH(vinyl)⁺ (rearranged) + H + 2 e⁻", "note": "GeH(vinyl)⁺ has 1 stretched or broken Ge–H bond (2.71 Å), 1 new Ge–C contact at a bonding distance (2.21 Å) and 1 new C–H contact at a bonding distance (1.09 Å). So this value isn't comparable with an intact ion's.", "ωB97M-V": 9.51, "PBE0-D3(BJ)": 9.51, "r²SCAN-D4": 9.7, "B2GP-PLYP-D3(BJ)": 9.55, "CCSD(T)": 9.78}, {"member": "e⁻ + GeH3(vinyl) → GeH2(vinyl)⁺ + H + 2 e⁻", "ωB97M-V": 10.57, "PBE0-D3(BJ)": 10.52, "r²SCAN-D4": 10.63, "B2GP-PLYP-D3(BJ)": 10.51, "CCSD(T)": 10.71}], "agreement": {"margin": 0.05, "all methods": {"on_each_member's_sign": {"agree": 3, "disagree": 0}, "on_each_pair's_order": {"agree": 2, "disagree": 0, "too_close_to_tell": 1}}, "PBE0-D3(BJ) against ωB97M-V": {"on_each_member's_sign": {"agree": 3, "disagree": 0}, "on_each_pair's_order": {"agree": 3, "disagree": 0}, "mean_difference": -0.0167, "mean_absolute_difference_as_percent_of_the_mean_size": 0.2, "mean_absolute_difference_in_changes_between_members_as_percent_of_their_mean_size": 4.7}, "r²SCAN-D4 against ωB97M-V": {"on_each_member's_sign": {"agree": 3, "disagree": 0}, "on_each_pair's_order": {"agree": 3, "disagree": 0}, "mean_difference": 0.123, "mean_absolute_difference_as_percent_of_the_mean_size": 1.2, "mean_absolute_difference_in_changes_between_members_as_percent_of_their_mean_size": 12.3}, "B2GP-PLYP-D3(BJ) against ωB97M-V": {"on_each_member's_sign": {"agree": 3, "disagree": 0}, "on_each_pair's_order": {"agree": 3, "disagree": 0}, "mean_difference": -0.01, "mean_absolute_difference_as_percent_of_the_mean_size": 0.4, "mean_absolute_difference_in_changes_between_members_as_percent_of_their_mean_size": 9.4}, "CCSD(T) against ωB97M-V": {"on_each_member's_sign": {"agree": 3, "disagree": 0}, "on_each_pair's_order": {"agree": 2, "disagree": 0, "too_close_to_tell": 1}, "mean_difference": 0.183, "mean_absolute_difference_as_percent_of_the_mean_size": 1.8, "mean_absolute_difference_in_changes_between_members_as_percent_of_their_mean_size": 12.3}}}, {"quantity": "the threshold at 0 K of dissociative attachment, with the electron on what remains, in eV", "methods_and_checks": ["A threshold is the least energy that an electron has to bring for the parts at rest, with no barrier or resonance calculated, and a negative one means that the step gives out energy. Single points in PySCF, in a triple-zeta basis with diffuse functions (quadruple zeta for CCSD(T)), on ωB97X-D3(BJ) structures, with a shared spin–orbit shift and, unless the value is vertical, zero-point energy. A member may never have been made. Each ion has the lowest form that any start reached. Other isomers weren't searched for, and may lie lower. Thresholds of attachment aren't checked against measurements."], "members": [{"member": "e⁻ + GeH(vinyl) → Ge(vinyl)⁻ + H", "ωB97M-V": 1.96, "PBE0-D3(BJ)": 1.7, "r²SCAN-D4": 1.6, "B2GP-PLYP-D3(BJ)": 1.88, "CCSD(T)": 1.88}, {"member": "e⁻ + GeH2(vinyl) → GeH(vinyl)⁻ + H", "ωB97M-V": 1.32, "PBE0-D3(BJ)": 1.27, "r²SCAN-D4": 1.27, "B2GP-PLYP-D3(BJ)": 1.33, "CCSD(T)": 1.34}, {"member": "e⁻ + GeH3(vinyl) → GeH2(vinyl)⁻ + H", "ωB97M-V": 1.91, "PBE0-D3(BJ)": 1.86, "r²SCAN-D4": 1.84, "B2GP-PLYP-D3(BJ)": 1.95, "CCSD(T)": 1.97}], "agreement": {"margin": 0.05, "all methods": {"on_each_member's_sign": {"agree": 3, "disagree": 0}, "on_each_pair's_order": {"agree": 2, "disagree": 0, "too_close_to_tell": 1}}, "PBE0-D3(BJ) against ωB97M-V": {"on_each_member's_sign": {"agree": 3, "disagree": 0}, "on_each_pair's_order": {"agree": 2, "disagree": 0, "too_close_to_tell": 1}, "mean_difference": -0.12, "mean_absolute_difference_as_percent_of_the_mean_size": 6.9, "mean_absolute_difference_in_changes_between_members_as_percent_of_their_mean_size": 32.8}, "r²SCAN-D4 against ωB97M-V": {"on_each_member's_sign": {"agree": 3, "disagree": 0}, "on_each_pair's_order": {"agree": 2, "disagree": 0, "too_close_to_tell": 1}, "mean_difference": -0.16, "mean_absolute_difference_as_percent_of_the_mean_size": 9.2, "mean_absolute_difference_in_changes_between_members_as_percent_of_their_mean_size": 48.4}, "B2GP-PLYP-D3(BJ) against ωB97M-V": {"on_each_member's_sign": {"agree": 3, "disagree": 0}, "on_each_pair's_order": {"agree": 2, "disagree": 0, "too_close_to_tell": 1}, "mean_difference": -0.01, "mean_absolute_difference_as_percent_of_the_mean_size": 2.5, "mean_absolute_difference_in_changes_between_members_as_percent_of_their_mean_size": 18.8}, "CCSD(T) against ωB97M-V": {"on_each_member's_sign": {"agree": 3, "disagree": 0}, "on_each_pair's_order": {"agree": 2, "disagree": 0, "too_close_to_tell": 1}, "mean_difference": 0.0, "mean_absolute_difference_as_percent_of_the_mean_size": 3.1, "mean_absolute_difference_in_changes_between_members_as_percent_of_their_mean_size": 21.9}}}]}